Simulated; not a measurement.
{"formula": "Ba2As3", "space_group": "P2_1/c", "property": "spin–orbit splittings at the band edges", "method": {"name": "r²SCAN with spin–orbit coupling", "program": "dft", "known_error": "In our tests on 11 semiconductors with no atom heavier than tellurium, r²SCAN's split-off energies were typically 5% under the measured ones (in Carrier and Wei, arXiv:cond-mat/0403409), while its gaps are usually too narrow, and its spin splittings have had only one test against measurement (Sakano et al., arXiv:1205.3005)."}, "notes": ["The bands, and so the gap, were made self-consistent with spin–orbit coupling, with no atom moved.", "The crystal has an inversion, which with time reversal keeps every level twofold, so no band's spins are split.", "Coordinates of k are in the reciprocal axes of the conventional cell."], "caution": "The crystal's structure or ground state is in some doubt; see the notes after the results.", "structure": {"cell": {"a": 6.57, "b": 12.614, "c": 14.862, "beta": 90.57}, "sites": [["Ba", "4e", 0.043, 0.2302, 0.2325], ["Ba", "4e", 0.2461, 0.6244, 0.01], ["Ba", "4e", 0.2543, 0.124, 0.9862], ["Ba", "4e", 0.4563, 0.5222, 0.239], ["As", "4e", 0.0251, 0.5128, 0.8284], ["As", "4e", 0.1178, 0.5518, 0.6701], ["As", "4e", 0.2387, 0.113, 0.4157], ["As", "4e", 0.266, 0.6358, 0.4248], ["As", "4e", 0.3949, 0.7037, 0.6785], ["As", "4e", 0.481, 0.7369, 0.8392]], "relaxed_in": "r²SCAN+rVV10", "starting_structure": "a guess, made by putting other elements into another crystal's structure, and relaxing or resizing it with learned potentials"}, "values": {"r²SCAN_gap_without_the_coupling_eV": 0.86, "r²SCAN_gap_with_the_coupling_eV": 0.85, "valence_top_at": "Γ", "conduction_bottom_at": "near k = (0.17, 0, 0.33)", "valence_spin_splitting_meV": 0, "valence_spin_splitting_coefficient_α_eV_Å": 0, "conduction_spin_splitting_meV": 0, "conduction_spin_splitting_coefficient_α_eV_Å": 0}, "ground_state": {"method": "r²SCAN+rVV10", "program": "dft", "energy_above_hull_meV_per_atom": 7, "magnetic_order": "none"}, "notes_on_the_results": {"notes": ["Without the coupling, neither edge is a threefold level that lies clear of the other bands, so no split-off energy is given.", "The remaining notes are on the crystal's structure and ground state.", "Learned potentials relaxed some other structures of this formula and put them higher, and DFT didn't calculate them, so one may still be lower.", "At its size, the gap in r²SCAN+rVV10 is typically 20 to 40% too narrow, by our tests, and can be under half the real one."]}, "run_times": {"this_property": ["r²SCAN single point (40 atoms, 8 k-points): 48 s on 4 vCPUs (Intel Xeon).", "r²SCAN single point (40 atoms, 45 k-points): 22 s on 16 vCPUs (Intel Xeon).", "r²SCAN single point with band energies, 3 runs (40 atoms, 20 k-points): from 15 s (bands at 10 k-points) to 98 s (bands at 54 k-points) on 16 vCPUs, summing to 2.6 min.", "r²SCAN+SOC single point with band energies (40 atoms, 16 k-points, with a search for the band edges over many further k-points): 3.6 min on 16 vCPUs (Intel Xeon).", "Together these used 1.8 vCPU-hours."]}}